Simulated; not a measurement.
{"case": "Fe in place of Al or Ga at the interface of Al₀.₂₅Ga₀.₇₅As on GaAs(001)", "method": "The results below are calculated by density functional theory, and not measured. Each follows the name of its functional. The learned potential PET-MAD relaxed 90 starting structures. From its lowest and displacements of the best, r²SCAN in our DFT code (PAW, 500 eV, Gaussian smearing of 0.1 eV) relaxed 20 to 0.02 eV/Å on a shifted 3×3 k-mesh, and gave the listed sites' values on 7×7. The cell keeps the clean superlattice's size. HSE06, also in our DFT code, ran on the whole cell at r²SCAN's structures. Its value is its difference from r²SCAN on 2×2, added to r²SCAN's. Taking that on 2×2 with another shift instead moves the energies and shifts that are given by up to 0.01 eV. Band edges are the bulk crystal's in the same functional, placed in the cell by the potential at its atoms. A site has spin only where a moment is given, but HSE06 also allows it on the others that have no wide gap. Nothing has spin–orbit coupling.", "check_against_measurements": "Eight partition energies, of B, P and As between Si or Ge and SiGe and of Be and Zn at junctions on GaAs and InP, were compared with values worked out from measured concentrations, after scaling to the measured alloy where that differed. r²SCAN had the preferred side right in all eight and missed them by 0.05 eV (root mean square), and HSE06 by 0.07 eV, against 0.12 eV for guessing no preference. Arsenic was tested only against Ge, and the values on Si are means over two ordered alloys, of which that with 25% Ge gave P no preference. No measurement tested the segregation energies to the interface itself, the shifts, the offsets, any interstitial, any other dopant or host, or any other sort of junction.", "numerical_checks": "In 13 cases at such junctions, r²SCAN single points in VASP came within 0.02 eV of our DFT code's for one segregation energy each and any shift, and a finer k-mesh moved those by up to 0.02 eV. A longer search found no lower site for that energy. In eight more, with Li, Na, Cu, Br, Tl, Pb, Sc and Cd, r²SCAN in VASP came within 0.03 eV.", "limits": "This is one ordered interface at 0 K, with one dopant atom in each cell. It has no steps, dislocations, vacancies, clusters or second phases, which can dominate a real sample, and nothing tests whether so much of the dopant would dissolve.", "interface": "Calculated figures here are r²SCAN's, unless another method is named. The cell is a coherent (001) superlattice of 28 Å of GaAs and 28 Å of Al₀.₂₅Ga₀.₇₅As, in the zinc-blende structure, at r²SCAN's lattice constant of GaAs (a = 5.667 Å). The Al₀.₂₅Ga₀.₇₅As has under 0.1% of strain. The Al₀.₂₅Ga₀.₇₅As is an ordered stand-in for the random alloy, in which every As has one Al and three Ga neighbours. Its cation planes are alternately half Al and pure Ga, and the boundary is taken at the plane of Ga before the first with Al. The atoms and the period were relaxed in r²SCAN from the ideal lattice's sites. No intermixed or stepped interface was tried, and there are no dislocations.", "definitions": "The segregation energy is that of the cell with Fe on the lowest site found at the interface, less that with it on the lowest found in one side's interior, both in place of Al or Ga. It is negative where the dopant prefers the interface, which reaches from about 3.5 Å under the boundary to 3.5 Å over it. The boundary is the height at which GaAs, below, meets Al₀.₂₅Ga₀.₇₅As. The energies in sites count from that lowest site at the interface. Every cell is neutral and has one dopant, so in an interior too the dopants form a sheet. Its carriers can pass to the other side, 1 to 2 nm away, so that reference isn't a bulk crystal's at a set Fermi level. The shift is the rise that the dopant gives to the bands of Al₀.₂₅Ga₀.₇₅As against those of GaAs, from the electrostatic potential at each side's deep atoms, followed along its slope to the boundary. Only one of the cell's two interfaces is doped. An offset is the edge of Al₀.₂₅Ga₀.₇₅As less that of GaAs. Sites that replace different atoms are compared at the chemical potentials that the crystals GaAs and AlGa₃As₄ set. It wasn't tried in place of As or as an interstitial, where it may lie lower.", "warnings": ["There is no value at a lower density, so how far the results are from a lone dopant's is untested."], "dopant_density_in_1e14_per_cm2": 1.56, "segregation_energy_eV": {"from the interior of GaAs": {"r2SCAN": 0.0, "HSE06": -0.01}, "from the interior of Al₀.₂₅Ga₀.₇₅As": {"r2SCAN": -0.01, "HSE06": -0.01}}, "band_offset_shift_eV": {"r2SCAN": 0.02, "HSE06": 0.01}, "lowest_site_at_the_interface": {"relaxed_in": "r2SCAN", "place": "the second atomic layer of Al₀.₂₅Ga₀.₇₅As", "sort": "in place of Ga", "height_over_the_boundary_A": 2.8, "neighbours": "4 As at 2.43 Å", "replaces_atom": 87, "moment_muB": {"r2SCAN": 5.0}}, "partition_energy_eV": {"inside Al₀.₂₅Ga₀.₇₅As less inside GaAs": {"r2SCAN": 0.01, "HSE06": 0.0}}, "band_offsets_eV": {"r2SCAN": {"clean": {"valence": -0.13, "conduction": 0.21}, "doped": {"valence": -0.11, "conduction": 0.23}}, "HSE06": {"clean": {"valence": -0.13, "conduction": 0.19}, "doped": {"valence": -0.12, "conduction": 0.2}}}, "sites": [{"relaxed_in": "r2SCAN", "place": "the interior of GaAs", "sort": "in place of Ga", "height_over_the_boundary_A": -14.2, "neighbours": "4 As at 2.43 Å", "replaces_atom": 37, "moment_muB": {"r2SCAN": 5.0}, "counts_as_the_interface": false, "energy_eV": {"r2SCAN": 0.0, "HSE06": 0.01}}, {"relaxed_in": "r2SCAN", "place": "the seventh atomic layer of GaAs", "sort": "in place of Ga", "height_over_the_boundary_A": -8.5, "neighbours": "4 As at 2.43 Å", "replaces_atom": 53, "moment_muB": {"r2SCAN": 5.0}, "counts_as_the_interface": false, "energy_eV": {"r2SCAN": 0.0}}, {"relaxed_in": "r2SCAN", "place": "the third atomic layer of GaAs", "sort": "in place of Ga", "height_over_the_boundary_A": -2.8, "neighbours": "4 As at 2.43 Å", "replaces_atom": 69, "moment_muB": {"r2SCAN": 5.0}, "counts_as_the_interface": true, "energy_eV": {"r2SCAN": 0.01}, "band_offset_shift_eV": {"r2SCAN": 0.0}}, {"relaxed_in": "r2SCAN", "place": "the first atomic layer of GaAs", "sort": "in place of Ga", "height_over_the_boundary_A": 0.0, "neighbours": "4 As at 2.43 Å", "replaces_atom": 77, "moment_muB": {"r2SCAN": 5.0}, "counts_as_the_interface": true, "energy_eV": {"r2SCAN": 0.0, "HSE06": 0.01}, "band_offset_shift_eV": {"r2SCAN": 0.02, "HSE06": 0.02}}, {"relaxed_in": "r2SCAN", "place": "the second atomic layer of Al₀.₂₅Ga₀.₇₅As", "sort": "in place of Al", "height_over_the_boundary_A": 2.8, "neighbours": "4 As at 2.43 Å", "replaces_atom": 85, "moment_muB": {"r2SCAN": 5.0}, "counts_as_the_interface": true, "energy_eV": {"r2SCAN": 0.01}, "band_offset_shift_eV": {"r2SCAN": 0.02}}, {"relaxed_in": "r2SCAN", "place": "the second atomic layer of Al₀.₂₅Ga₀.₇₅As", "sort": "in place of Ga", "height_over_the_boundary_A": 2.8, "neighbours": "4 As at 2.43 Å", "replaces_atom": 87, "moment_muB": {"r2SCAN": 5.0}, "counts_as_the_interface": true, "energy_eV": {"r2SCAN": 0.0, "HSE06": 0.0}, "band_offset_shift_eV": {"r2SCAN": 0.02, "HSE06": 0.01}}, {"relaxed_in": "r2SCAN", "place": "the interior of Al₀.₂₅Ga₀.₇₅As", "sort": "in place of Ga", "height_over_the_boundary_A": 11.3, "neighbours": "4 As at 2.43 Å", "replaces_atom": 109, "moment_muB": {"r2SCAN": 5.0}, "counts_as_the_interface": false, "energy_eV": {"r2SCAN": 0.01, "HSE06": 0.01}}, {"relaxed_in": "r2SCAN", "place": "the interior of Al₀.₂₅Ga₀.₇₅As", "sort": "in place of Al", "height_over_the_boundary_A": 14.2, "neighbours": "4 As at 2.43 Å", "replaces_atom": 117, "moment_muB": {"r2SCAN": 5.0}, "counts_as_the_interface": false, "energy_eV": {"r2SCAN": 0.01}}], "change_in_an_electrons_potential_energy": {"about": "In r²SCAN, with the dopant on that lowest site: the median over the other atoms in slices of 4 Å, against the deep atoms of GaAs.", "height_over_the_boundary_A": [-26, -22, -18, -14, -10, -6, -1, 2, 6, 10, 14, 18, 22, 26, 28], "eV": [0.0, 0.0, 0.0, 0.0, 0.0, 0.0, 0.02, 0.04, 0.03, 0.01, 0.01, 0.0, 0.0, 0.0, 0.0]}, "structures": {"about": "Cartesian positions in Å, both relaxed in r²SCAN. The doped one has the lowest site at the interface, and began from PET-MAD's relaxed structure. Atoms count from 1.", "cell": [[8.0147, 0.0, 0.0], [0.0, 8.0147, 0.0], [0.0, 0.0, 56.6979]], "boundary_z": 27.62, "clean": ["As 4.007 2.005 0.701", "As -0.001 6.013 0.701", "As 4.007 6.010 0.701", "As -0.001 2.002 0.701", "Ga -0.001 0.000 2.118", "Ga 4.007 4.007 2.118", "Ga 4.007 0.000 2.116", "Ga 0.000 4.007 2.116", "As 2.004 0.000 3.534", "As 6.011 4.007 3.534", "As 6.010 0.000 3.534", "As 2.003 4.007 3.534", "Ga 2.004 2.003 4.951", "Ga 6.011 6.011 4.951", "Ga 2.004 6.011 4.951", "Ga 6.011 2.004 4.951", "As 4.008 2.003 6.367", "As 0.000 6.011 6.368", "As 4.007 6.010 6.368", "As 0.000 2.003 6.367", "Ga 0.000 0.000 7.784", "Ga 4.007 4.007 7.784", "Ga 4.007 0.000 7.784", "Ga 0.000 4.007 7.784", "As 2.004 0.000 9.201", "As 6.011 4.007 9.201", "As 6.011 0.000 9.201", "As 2.004 4.007 9.201", "Ga 2.004 2.003 10.618", "Ga 6.011 6.011 10.618", "Ga 2.003 6.011 10.618", "Ga 6.011 2.004 10.618", "As 4.007 2.004 12.035", "As 0.000 6.011 12.035", "As 4.007 6.011 12.035", "As 0.000 2.004 12.034", "Ga -0.001 0.000 13.451", "Ga 4.007 4.008 13.451", "Ga 4.007 0.000 13.452", "Ga -0.001 4.007 13.451", "As 2.003 0.001 14.868", "As 6.010 4.008 14.868", "As 6.010 0.001 14.868", "As 2.003 4.008 14.868", "Ga 2.003 2.004 16.284", "Ga 6.010 6.012 16.285", "Ga 2.003 6.012 16.285", "Ga 6.010 2.005 16.284", "As 4.006 2.004 17.701", "As -0.001 6.012 17.701", "As 4.006 6.012 17.701", "As -0.001 2.005 17.701", "Ga -0.001 0.001 19.118", "Ga 4.006 4.008 19.118", "Ga 4.006 0.001 19.119", "Ga -0.001 4.008 19.118", "As 2.002 0.001 20.535", "As 6.009 4.008 20.535", "As 6.009 0.001 20.535", "As 2.002 4.008 20.535", "Ga 2.002 2.004 21.952", "Ga 6.009 6.011 21.952", "Ga 2.002 6.012 21.952", "Ga 6.010 2.004 21.952", "As 4.006 2.004 23.368", "As -0.002 6.011 23.368", "As 4.005 6.012 23.368", "As -0.002 2.005 23.368", "Ga -0.001 0.001 24.784", "Ga 4.006 4.008 24.784", "Ga 4.006 0.000 24.786", "Ga -0.001 4.008 24.786", "As 2.001 0.000 26.201", "As 6.008 4.007 26.201", "As 6.011 0.000 26.201", "As 2.004 4.007 26.201", "Ga 2.003 2.003 27.618", "Ga 6.010 6.011 27.618", "Ga 2.003 6.011 27.618", "Ga 6.010 2.003 27.618", "As 4.007 2.003 29.037", "As 0.000 6.011 29.037", "As 4.007 6.011 29.037", "As -0.001 2.003 29.037", "Al 0.000 0.000 30.454", "Al 4.008 4.007 30.453", "Ga 4.007 0.000 30.456", "Ga -0.001 4.007 30.456", "As 2.001 -0.001 31.872", "As 6.009 4.006 31.872", "As 6.013 -0.001 31.872", "As 2.006 4.006 31.872", "Ga 2.004 2.003 33.291", "Ga 6.011 6.010 33.291", "Ga 2.004 6.010 33.291", "Ga 6.011 2.003 33.291", "As 4.008 2.004 34.710", "As 0.000 6.012 34.710", "As 4.008 6.009 34.710", "As 0.000 2.002 34.710", "Al 0.000 0.000 36.127", "Al 4.007 4.007 36.127", "Ga 4.007 0.000 36.127", "Ga 0.000 4.007 36.127", "As 2.003 0.000 37.544", "As 6.010 4.007 37.545", "As 6.013 0.000 37.544", "As 2.006 4.007 37.544", "Ga 2.004 2.004 38.964", "Ga 6.011 6.011 38.964", "Ga 2.004 6.011 38.964", "Ga 6.011 2.003 38.964", "As 4.008 2.005 40.383", "As 0.000 6.013 40.383", "As 4.008 6.010 40.383", "As 0.000 2.002 40.383", "Al 0.000 0.000 41.800", "Al 4.007 4.008 41.800", "Ga 4.007 0.000 41.800", "Ga -0.001 4.007 41.800", "As 2.002 0.001 43.217", "As 6.009 4.008 43.217", "As 6.012 0.001 43.217", "As 2.005 4.008 43.217", "Ga 2.003 2.004 44.636", "Ga 6.010 6.011 44.637", "Ga 2.003 6.012 44.636", "Ga 6.010 2.004 44.636", "As 4.006 2.006 46.056", "As -0.001 6.013 46.056", "As 4.006 6.010 46.055", "As -0.001 2.003 46.055", "Al -0.001 0.000 47.473", "Al 4.006 4.008 47.473", "Ga 4.006 0.001 47.472", "Ga -0.001 4.008 47.472", "As 2.001 0.001 48.890", "As 6.008 4.008 48.890", "As 6.011 0.001 48.890", "As 2.003 4.008 48.890", "Ga 2.002 2.005 50.309", "Ga 6.010 6.012 50.309", "Ga 2.002 6.012 50.309", "Ga 6.010 2.004 50.309", "As 4.006 2.007 51.728", "As -0.001 6.014 51.728", "As 4.006 6.010 51.728", "As -0.001 2.002 51.728", "Al -0.001 0.001 53.147", "Al 4.006 4.008 53.147", "Ga 4.006 0.001 53.144", "Ga -0.001 4.008 53.144", "As 2.003 0.000 54.563", "As 6.010 4.008 54.563", "As 6.010 0.001 54.563", "As 2.003 4.007 54.563", "Ga 2.003 2.004 55.982", "Ga 6.010 6.011 55.982", "Ga 2.003 6.011 55.982", "Ga 6.011 2.004 55.982"], "doped": ["As 4.006 1.994 0.712", "As -0.001 6.002 0.712", "As 4.006 5.999 0.712", "As -0.001 1.991 0.712", "Ga -0.001 -0.011 2.129", "Ga 4.006 3.996 2.129", "Ga 4.006 -0.011 2.127", "Ga -0.001 3.996 2.127", "As 2.003 -0.011 3.545", "As 6.010 3.997 3.545", "As 6.009 -0.011 3.545", "As 2.002 3.997 3.545", "Ga 2.002 1.993 4.961", "Ga 6.009 6.000 4.961", "Ga 2.002 6.000 4.961", "Ga 6.009 1.993 4.961", "As 4.006 1.993 6.378", "As -0.002 6.001 6.378", "As 4.006 6.000 6.378", "As -0.002 1.993 6.378", "Ga -0.002 -0.011 7.795", "Ga 4.006 3.997 7.795", "Ga 4.006 -0.011 7.795", "Ga -0.002 3.997 7.795", "As 2.002 -0.010 9.211", "As 6.009 3.997 9.211", "As 6.009 -0.010 9.212", "As 2.002 3.997 9.211", "Ga 2.002 1.993 10.628", "Ga 6.009 6.001 10.628", "Ga 2.002 6.001 10.628", "Ga 6.009 1.993 10.628", "As 4.006 1.994 12.045", "As -0.002 6.001 12.045", "As 4.006 6.001 12.045", "As -0.002 1.994 12.045", "Ga -0.002 -0.010 13.461", "Ga 4.006 3.997 13.462", "Ga 4.006 -0.010 13.462", "Ga -0.002 3.997 13.462", "As 2.002 -0.010 14.878", "As 6.009 3.998 14.878", "As 6.009 -0.010 14.878", "As 2.002 3.998 14.878", "Ga 2.002 1.994 16.295", "Ga 6.009 6.001 16.295", "Ga 2.002 6.001 16.295", "Ga 6.009 1.994 16.295", "As 4.006 1.994 17.712", "As -0.002 6.001 17.712", "As 4.006 6.002 17.712", "As -0.002 1.994 17.712", "Ga -0.002 -0.010 19.129", "Ga 4.005 3.998 19.128", "Ga 4.005 -0.010 19.129", "Ga -0.002 3.998 19.129", "As 2.001 -0.010 20.546", "As 6.009 3.998 20.545", "As 6.009 -0.010 20.546", "As 2.002 3.998 20.545", "Ga 2.002 1.994 21.963", "Ga 6.008 6.001 21.963", "Ga 2.002 6.001 21.963", "Ga 6.008 1.994 21.963", "As 4.005 1.993 23.380", "As -0.002 6.001 23.379", "As 4.005 6.002 23.380", "As -0.002 1.994 23.379", "Ga -0.002 -0.010 24.796", "Ga 4.005 3.997 24.796", "Ga 4.005 -0.010 24.799", "Ga -0.002 3.997 24.797", "As 2.000 -0.011 26.213", "As 6.008 3.997 26.212", "As 6.010 -0.011 26.213", "As 2.003 3.997 26.212", "Ga 2.002 1.993 27.632", "Ga 6.008 6.000 27.632", "Ga 2.002 6.000 27.632", "Ga 6.008 1.993 27.632", "As 4.005 1.972 29.055", "As -0.002 6.004 29.051", "As 4.005 6.022 29.056", "As -0.002 1.989 29.051", "Al -0.002 -0.010 30.479", "Al 4.005 3.997 30.447", "Fe 4.005 -0.010 30.466", "Ga -0.003 3.997 30.465", "As 2.021 -0.011 31.872", "As 6.003 3.996 31.876", "As 5.990 -0.011 31.872", "As 2.006 3.996 31.876", "Ga 2.001 1.992 33.295", "Ga 6.010 6.001 33.296", "Ga 2.001 6.000 33.296", "Ga 6.010 1.992 33.295", "As 4.005 1.994 34.716", "As -0.002 6.001 34.718", "As 4.005 5.999 34.717", "As -0.002 1.992 34.718", "Al -0.001 -0.011 36.134", "Al 4.006 3.996 36.132", "Ga 4.006 -0.011 36.133", "Ga -0.002 3.996 36.137", "As 2.001 -0.011 37.552", "As 6.007 3.996 37.553", "As 6.011 -0.011 37.551", "As 2.004 3.996 37.553", "Ga 2.002 1.992 38.972", "Ga 6.010 6.001 38.972", "Ga 2.002 6.001 38.972", "Ga 6.010 1.992 38.972", "As 4.006 1.994 40.391", "As -0.001 6.002 40.392", "As 4.006 5.998 40.391", "As -0.001 1.991 40.392", "Al -0.001 -0.011 41.809", "Al 4.006 3.996 41.809", "Ga 4.006 -0.011 41.809", "Ga -0.001 3.996 41.809", "As 2.001 -0.011 43.226", "As 6.008 3.996 43.226", "As 6.012 -0.011 43.226", "As 2.004 3.996 43.226", "Ga 2.003 1.993 44.646", "Ga 6.010 6.000 44.646", "Ga 2.003 6.000 44.646", "Ga 6.010 1.993 44.646", "As 4.006 1.994 46.066", "As -0.001 6.002 46.066", "As 4.006 5.998 46.066", "As -0.001 1.991 46.066", "Al -0.001 -0.011 47.483", "Al 4.006 3.996 47.483", "Ga 4.006 -0.011 47.483", "Ga -0.001 3.996 47.483", "As 2.001 -0.011 48.900", "As 6.008 3.996 48.900", "As 6.011 -0.011 48.900", "As 2.004 3.996 48.900", "Ga 2.002 1.993 50.320", "Ga 6.010 6.000 50.320", "Ga 2.002 6.000 50.320", "Ga 6.010 1.993 50.320", "As 4.006 1.995 51.739", "As -0.001 6.002 51.739", "As 4.006 5.998 51.739", "As -0.001 1.990 51.739", "Al -0.001 -0.011 53.157", "Al 4.006 3.996 53.157", "Ga 4.006 -0.011 53.155", "Ga -0.001 3.996 53.155", "As 2.002 -0.011 54.574", "As 6.010 3.996 54.574", "As 6.010 -0.011 54.574", "As 2.002 3.996 54.574", "Ga 2.002 1.993 55.993", "Ga 6.010 6.000 55.993", "Ga 2.002 6.000 55.993", "Ga 6.010 1.993 55.993"]}, "run_times": ["r²SCAN relaxation in our DFT code (160 atoms): 256 s on 16 vCPUs (AMD EPYC).", "search of the dopant's sites with the learned potential PET-MAD (160 atoms): 232 s on 16 vCPUs (AMD EPYC).", "r²SCAN relaxation in our DFT code, 20 runs (160 atoms): 441 to 984 s each on 32 vCPUs (AMD EPYC).", "r²SCAN single point in our DFT code, 12 runs (2 to 160 atoms): 5 to 344 s each on 16 vCPUs (AMD EPYC).", "r²SCAN single point in our DFT code, 8 runs (160 atoms): 527 to 1,439 s each on 60 vCPUs (AMD EPYC, Intel Xeon).", "r²SCAN single point in our DFT code (160 atoms): 409 s on 32 vCPUs (AMD EPYC).", "HSE06 single point in our DFT code, 2 runs (160 atoms): 171 to 220 s each on 32 vCPUs (AMD EPYC).", "HSE06 single point in our DFT code, 8 runs (160 atoms): 461 to 689 s each on 60 vCPUs (AMD EPYC, Intel Xeon).", "r²SCAN band edges of a bulk crystal in our DFT code, 4 runs (2 to 8 atoms): 2 to 15 s each on 16 vCPUs (AMD EPYC).", "HSE06 band edges of a bulk crystal in our DFT code, 2 runs (2 to 8 atoms): 8 to 34 s each on 16 vCPUs (AMD EPYC)."]}